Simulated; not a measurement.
{"formula": "AlSiTe", "space_group": "R-3m", "property": "spin–orbit splittings at the band edges", "method": {"name": "r²SCAN with spin–orbit coupling", "program": "dft", "known_error": "In our tests on 11 semiconductors with no atom heavier than tellurium, r²SCAN's split-off energies were typically 5% under the measured ones (in Carrier and Wei, arXiv:cond-mat/0403409), while its gaps are usually too narrow, and its spin splittings have had only one test against measurement (Sakano et al., arXiv:1205.3005)."}, "notes": ["The bands, and so the gap, were made self-consistent with spin–orbit coupling, with no atom moved.", "The crystal has an inversion, which with time reversal keeps every level twofold, so no band's spins are split.", "Coordinates of k are in the reciprocal axes of the conventional cell.", "The remaining notes are on the crystal's structure and ground state.", "Without spin–orbit coupling, a narrow gap in r²SCAN+rVV10 of a compound of Sb, Te, Hg or Tl can be too wide as well as too narrow."], "structure": {"cell": {"a": 3.993, "c": 35.346}, "sites": [["Al", "6c", 0, 0, 0.2458], ["Si", "6c", 0, 0, 0.177], ["Te", "6c", 0, 0, 0.3842]], "relaxed_in": "r²SCAN+rVV10", "starting_structure": "a calculated one, made by putting other elements into a structure from the Materials Project or the Crystallography Open Database and relaxing it with the learned potential PET-OMat"}, "values": {"r²SCAN_gap_without_the_coupling_eV": 1.18, "r²SCAN_gap_with_the_coupling_eV": 1.13, "valence_top_at": "zone-boundary point k = (0, 0, 1.5)", "conduction_bottom_at": "near k = (0, 0.47, 1.35)", "valence_spin_splitting_meV": 0, "valence_spin_splitting_coefficient_α_eV_Å": 0, "conduction_spin_splitting_meV": 0, "conduction_spin_splitting_coefficient_α_eV_Å": 0}, "ground_state": {"method": "r²SCAN+rVV10", "program": "dft", "energy_above_hull_meV_per_atom": 0, "magnetic_order": "none"}, "notes_on_the_results": {"notes": ["Without the coupling, neither edge is a threefold level that lies clear of the other bands, so no split-off energy is given."]}, "run_times": {"this_property": ["r²SCAN single point, 2 runs (6 atoms): 7 s (100 k-points) and 10 s (338 k-points) on 4 vCPUs (AMD EPYC).", "r²SCAN single point with band energies, 3 runs (6 atoms, 100 k-points): from 5 s (bands at 26 k-points) to 11 s (bands at 60 k-points) on 4 vCPUs (AMD EPYC), summing to 24 s.", "r²SCAN+SOC single point with band energies (6 atoms, 100 k-points, with a search for the band edges over many further k-points): 6 s on 16 vCPUs (AMD EPYC).", "Together these used 4.3 vCPU-minutes."]}}